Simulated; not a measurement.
{"formula": "HfV2", "space_group": "Fd-3m", "property": "the elastic constants, and the bulk, shear and Young's moduli", "method": {"name": "small strains, starting from the crystal as relaxed in rev-vdW-DF2", "program": "VASP 6.6.1", "run_in": "rev-vdW-DF2", "as_run": ["VASP strained the relaxed crystal, in rev-vdW-DF2."], "in_general": "The cell is strained slightly along each independent direction, its atoms are relaxed, and the elastic constants are read from the stresses, in the ground state's own method and magnetic order. The moduli are Hill's means for a dense polycrystal at 0 K. They say how a perfect crystal gives at first, and nothing of when it yields or breaks. Our DFT code, VASP or ABINIT gives the forces and stresses, and our own scripts fit the constants to them. Outside our DFT code they also relax the atoms, and they correct VASP's stress for its cutoff."}, "notes": ["VASP strained the relaxed crystal, in rev-vdW-DF2."], "values": {"bulk_modulus_in_GPa": 152, "shear_modulus_in_GPa": 3, "Young's_modulus_in_GPa": 9}, "structure": {"origin_choice": 2, "cell": {"a": 7.255}, "sites": [["Hf", "8a", 0.125, 0.125, 0.125], ["V", "16d", 0.5, 0.5, 0.5]], "relaxed_in": "rev-vdW-DF2", "starting_structure": "a measured one from the Crystallography Open Database"}, "notes_on_the_results": {"notes": ["Elastic constants in GPa (atoms relaxed under strains of about 2%): C₁₁ = 158, C₁₂ = 149, C₄₄ = 2.2.", "A polycrystal, by Hill's mean: bulk modulus 152 GPa, shear modulus 3.0 GPa, Young's modulus 9.0 GPa, Poisson's ratio 0.49."]}, "run_times": {"this_calculation": ["The learned potential PET-OMat, finite-difference Hessian to precondition DFT's relaxation, 2 runs (6 atoms): 11 to 13 s each on 4 vCPUs (Intel Xeon).", "VASP, rev-vdW-DF2 relaxation in a fixed cell for the elastic constants, 2 runs (6 atoms, 13×13×13 k-mesh, 2 steps): 6.8 to 10 min each on 16 vCPUs.", "Together these used 4.5 vCPU-hours."]}}